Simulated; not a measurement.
{"formula": "NaTmS2", "space_group": "R-3m", "property": "effective masses", "method": {"name": "r²SCAN without spin–orbit coupling or phonons, as the bare bands' conductivity masses, averaged over each edge's carriers at 300 K", "program": "Our DFT code and BoltzTraP2 26.3.1", "known_error": "We have no test with 4f electrons in the core, and in our tests against HSE06 with spin–orbit coupling, r²SCAN's mean masses were 8% off for the electrons of 12 semiconductors and 13% off for the holes of nine, which were mostly too light."}, "notes": ["A carrier's mass is the harmonic mean over directions.", "The distance to the next band is the least at one k-point, among the states within 0.1 eV of the edge.", "Real 4f levels, which are left out, can lie within the gap, and then take the place of a band edge.", "Spin–orbit coupling splits a degenerate valence top, and can make the holes' density-of-states mass lighter.", "Coordinates of k are in the reciprocal axes of the conventional cell.", "The remaining notes are on the crystal's structure and ground state.", "Tm is calculated as trivalent, with its 4f electrons held in the core, so their moment and levels are left out. Its PAW file is pslibrary's, regenerated with an added f projector that was set by agreement with VASP.", "The gap in r²SCAN is usually too narrow, but the 4f levels that are left out, above all Pr's and Tb's, can really lie inside a wide gap, and make the real one narrower still."], "caution": "The crystal's structure or ground state is in some doubt; see the notes after the results.", "structure": {"cell": {"a": 3.912, "c": 19.817}, "sites": [["Na", "3a", 0, 0, 0], ["Tm", "3b", 0, 0, 0.5], ["S", "6c", 0, 0, 0.2418]], "relaxed_in": "r²SCAN", "starting_structure": "a measured one from the Crystallography Open Database"}, "values": {"electron_mass_mₑ": 0.54, "electron_masses_by_direction_mₑ": {"in the ab plane": 0.48, "along c": 0.73}, "electron_density_of_states_mass_mₑ": 1.4, "effective_density_of_conduction_states_at_300_K_per_cm3": 4.1e+19, "conduction_bottom_at": "zone-boundary point k = (0, 0.5, 1)", "distance_to_the_next_conduction_band_eV": 2.77, "hole_mass_mₑ": 0.92, "hole_masses_by_direction_mₑ": {"in the ab plane": 0.66, "along c": 3.9}, "hole_density_of_states_mass_mₑ": 1.9, "effective_density_of_valence_states_at_300_K_per_cm3": 6.3e+19, "valence_top_at": "Γ", "distance_to_the_next_valence_band_eV": 0.0}, "ground_state": {"method": "r²SCAN", "program": "our DFT code", "energy_above_hull_meV_per_atom": 0, "magnetic_order_without_4f_moments": "none"}, "notes_on_the_results": {"notes": ["Two bands meet at the valence top.", "The remaining notes are on the crystal's structure and ground state.", "Learned potentials relaxed some other structures of this formula and put them higher, and DFT didn't calculate them, so one may still be lower."]}, "run_times": {"this_property": ["Our DFT code, r²SCAN single point with band energies, 5 runs (4 atoms, 108 k-points): from 6 s (bands at 285 k-points) to 8 s (bands at 249 k-points) on 4 vCPUs, summing to 34 s.", "BoltzTraP2, band interpolation and Boltzmann transport (4 atoms, 4 bands, 582 irreducible k-points): 12 s on 4 vCPUs (AMD EPYC).", "Together these used 3.1 vCPU-minutes."]}}